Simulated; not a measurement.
{"material": "amorphous Ta₅₀Ti₃₀Nb₂₀ oxide", "nominal_atomic_percent": {"Nb": 5.97, "O": 70.15, "Ta": 14.93, "Ti": 8.96}, "how_its_cells_were_made": "The learned potential PET-MAD-S 1.6 cooled 6 melts of about 100 atoms (starting temperature 3700 to 4300 K) at 82 to 95 K/ps, with its pressure corrected to DFT's, to 45% of their starting temperature, and then to 300 K in a few ps. VASP, in r²SCAN+rVV10 without spin, then relaxed each glass's atoms and volume at 0 K. Springs kept the hot anions from pairing. So fast a quench leaves more disorder than a real glass has, and the composition may really crystallise or unmix.", "cell": "Number 2 of 6. One cell's values scatter about the glass's.", "atoms_in_the_cell": {"Nb": 6, "O": 73, "Ta": 16, "Ti": 9}, "structure": {"method": "A learned potential's quench, last relaxed in r²SCAN+rVV10 by our DFT code.", "cubic_cell_side_angstrom": 11.24, "positions_angstrom": {"Nb": [[7.06, 2.11, 2.56], [2.42, 10.11, 7.67], [9.41, 10.91, 4.38], [6.38, 9.17, 7.08], [9.81, 10.2, 8.21], [10.65, 0.9, 1.17]], "O": [[9.74, 11.14, 6.16], [11.05, 9.83, 3.86], [0.45, 7.94, 5.94], [4.01, 10.63, 1.22], [2.2, 9.87, 5.64], [7.07, 7.49, 5.95], [3.99, 3.82, 11.24], [8.93, 2.3, 1.36], [7.71, 2.72, 10.01], [2.01, 5.2, 10.08], [9.86, 0.91, 8.4], [0.68, 10.58, 7.77], [6.63, 0.26, 2.2], [1.07, 5.42, 7.5], [9.98, 5.53, 1.84], [7.38, 7.65, 10.55], [2.76, 2.97, 6.16], [1.82, 2.87, 8.72], [7.69, 5.28, 7.8], [8.46, 9.36, 4.33], [6.59, 11.15, 6.6], [4.97, 8.36, 0.63], [2.66, 9.33, 3.28], [3.8, 2.21, 2.48], [2.98, 10.12, 9.6], [6.34, 7.47, 8.39], [8.01, 1.03, 4.23], [10.46, 1.02, 3.22], [5.86, 2.31, 4.01], [0.82, 2.14, 1.71], [2.05, 4.36, 2.02], [9.07, 4.53, 5.36], [8.46, 6.63, 4.07], [5.08, 9.02, 3.05], [5.95, 4.9, 10.04], [5.03, 2.28, 6.32], [0.76, 6.41, 0.69], [11.04, 4.21, 3.56], [3.35, 6.62, 2.31], [2.21, 8.78, 0.65], [6.02, 9.34, 5.07], [2.04, 8.17, 8.04], [9.31, 10.65, 1.48], [10.25, 3.58, 8.14], [5.89, 6.53, 3.64], [5.71, 9.84, 8.8], [4.27, 7.09, 9.83], [10.91, 6.25, 9.36], [8.59, 5.26, 10.61], [10.36, 1.65, 10.71], [10.87, 4.15, 10.77], [7.8, 3.91, 3.01], [9.1, 10.18, 10.0], [2.0, 1.92, 4.14], [2.65, 1.33, 11.17], [5.0, 2.2, 9.2], [3.16, 0.65, 7.67], [7.92, 2.35, 6.67], [6.16, 2.58, 1.03], [10.69, 8.63, 8.66], [10.89, 2.25, 5.57], [4.2, 0.3, 4.62], [9.8, 6.85, 6.96], [3.52, 7.51, 4.91], [3.93, 4.34, 4.27], [0.64, 10.89, 0.54], [7.39, 8.71, 2.03], [8.26, 9.41, 7.49], [3.95, 4.48, 8.23], [4.34, 9.44, 6.74], [0.89, 7.02, 3.5], [6.68, 10.02, 11.15], [9.75, 7.94, 0.31]], "Ta": [[10.26, 6.19, 11.13], [0.46, 7.25, 7.71], [3.84, 5.27, 9.86], [2.75, 2.78, 1.15], [3.55, 2.48, 7.78], [5.7, 8.44, 10.04], [8.38, 6.09, 6.22], [8.5, 9.37, 0.37], [0.64, 4.3, 8.98], [1.14, 8.73, 4.4], [9.73, 2.16, 7.04], [4.07, 9.72, 4.77], [2.49, 10.63, 0.05], [6.97, 8.09, 3.84], [3.84, 2.47, 4.6], [0.69, 5.58, 2.36]], "Ti": [[0.35, 2.4, 3.86], [3.49, 8.35, 1.78], [5.96, 3.0, 10.42], [7.29, 5.98, 9.42], [6.64, 1.42, 5.74], [4.14, 6.17, 3.92], [5.76, 10.07, 1.56], [9.1, 4.94, 3.54], [9.23, 3.07, 10.95]]}}, "density": {"method": "The volume that VASP's r²SCAN+rVV10 gave after the learned potential's quench.", "known_error": "It was 4% from the measured density (root mean square) in 45 oxide glasses and dense films.", "g_per_cm3": 5.91}, "thermal_conductivity": {"method": "Calculated by the harmonic theory of Allen and Feldman, in r²SCAN+rVV10 without spin, by our plane-wave PAW DFT code. That relaxed the cell's atoms again at its volume, to 0.003 eV/Å, and found its force constants by perturbation theory, at 500 eV and Γ. They were interpolated to 4×4×4 wavevectors, with the long-ranged forces of the Born charges. A mode's diffusivity sums its couplings to the others by the heat flux, and we gave that sum's delta function a Gaussian's standard deviation of 1.1 meV, which is four spacings of the lower half of the modes. The modes have Bose–Einstein statistics, and the structure is frozen at every temperature. Anharmonicity, the long free paths of sound waves, any electrons' heat and a film's interfaces are left out.", "known_error": "It usually reads low, and it failed its check on films. For about 55 bulk oxide glasses at room temperature, it gave a median 0.8 of the measured value, and 0.65 to 1.1 for eight in ten. About a quarter of those were measured as diffusivities, which we multiplied by our own heat capacities. For 19 oxide and nitride films the median was 0.8 too, but that range was 0.5 to 1.6, and it predicted the changes between one laboratory's films no better than assuming none. In–Zn and In–Ga–Zn oxides read 0.45 to 0.75, and no oxide of Hf or Zr could be checked. Other temperatures are nearly unchecked, and the cold values can be much lower still, as Si₃N₄'s was at 100 K.", "at_300_k_w_per_m_k": 0.738, "along_x_y_and_z_at_300_k_w_per_m_k": [0.783, 0.731, 0.701], "by_temperature_w_per_m_k": {"100 K": 0.376, "150 K": 0.513, "200 K": 0.611, "250 K": 0.684, "300 K": 0.738, "400 K": 0.81, "500 K": 0.853, "600 K": 0.879}}, "dielectric_response": {"method": "Perturbation theory in r²SCAN+rVV10 by our DFT code, on a shifted 2×2×2 mesh, with the ions' part from the harmonic modes at Γ. One soft mode can dominate that part in a cell.", "known_error": "These weren't themselves checked against measurements. In 356 oxide cells both constants were a median 2% above those of a method in VASP, whose static constant erred by about 25% against measured oxides. That one was 1.6 to 1.8 times too high for five of nine films with much La or Zr, and only 0.4 to 0.6 of the four highest measured constants, those of Nb₂O₅, SrTa₂O₆, LaLuO₃ and a bismuth borate.", "electronic_dielectric_constant": 4.58, "static_dielectric_constant": 22.3, "mean_born_charges_e": {"Nb": 6.83, "O": -2.55, "Ta": 6.34, "Ti": 4.85}}, "run_times": ["r²SCAN+rVV10 relaxation, perturbation theory with a field and Allen–Feldman sums in our DFT code (104 atoms): 697 s on 16 vCPUs (AMD EPYC)."]}